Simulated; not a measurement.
{"formula": "Hf3NiCu2Zn3", "space_group": "P-62m", "property": "Bader charges", "method": {"name": "r²SCAN, with Bader's analysis of the density", "program": "our DFT code", "known_error": "In our tests on over 100 crystals, our DFT code's and VASP's mean charges of an element differed by 0.01 e in the median, and by about 0.3 e at most, in perchlorates, where our DFT code's match a calculation with all the electrons."}, "notes": ["A Bader charge is not an oxidation state: in a salt it's usually smaller, and in an alloy it also counts how the atoms share the space.", "Our own script averages the atoms' charges, and gives any maximum of the density on a bond between two like atoms of a non-metal or metalloid to those atoms.", "Electrons between the atoms, as in an electride, count as an atom's unless the density has a maximum there.", "The values leave out spin–orbit coupling."], "caution": "The crystal's structure or ground state is in some doubt; see the notes after the results.", "structure": {"cell": {"a": 6.733, "c": 3.542}, "sites": [["Hf", "3f", 0.4014, 0, 0], ["Ni", "1a", 0, 0, 0], ["Cu", "2d", "1/3", "2/3", 0.5], ["Zn", "3g", 0.7449, 0, 0.5]], "relaxed_in": "r²SCAN", "starting_structure": "a calculated one from the Open Quantum Materials Database"}, "values": {"mean_charges_e": {"Hf": 1.59, "Ni": -0.91, "Cu": -1.38, "Zn": -0.37}, "mean_basin_volumes_Å3": {"Hf": 14.4, "Ni": 15.1, "Cu": 17.6, "Zn": 15.2}}, "ground_state": {"method": "r²SCAN", "program": "our DFT code", "energy_above_hull_meV_per_atom": 42, "magnetic_order": "none"}, "notes_on_the_results": {"notes": ["The remaining notes are on the crystal's structure and ground state.", "Started from a learned potential's guess instead, DFT relaxes the crystal into another form, with space group P-62m and 15.47 Å³ per atom, which is 6 meV per atom lower, and which the energy above the hull doesn't count."]}, "run_times": {"this_property": ["Our DFT code, r²SCAN single point with Bader charges (9 atoms, 896 k-points): 68 s on 4 vCPUs (AMD EPYC)."]}}